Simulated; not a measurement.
{"formula": "Ta2Nb5Fe", "space_group": "Pbam", "property": "a calculation that gave no result", "of": {"calculation": "magnetocrystalline anisotropy", "settings": {"functional": "r2SCAN", "self-consistent": false}}, "method": {"name": "magnetocrystalline anisotropy, for the crystal as relaxed in r²SCAN", "program": "dft"}, "notes": ["The remaining notes are on the crystal's structure and ground state.", "r²SCAN puts the magnetic metals Cr, Fe and Co too low in energy beside many of their compounds, so one that has been made can seem unstable, most of all where that element is among its competing phases.", "r²SCAN can give a metal moments that are too large, or that the real one lacks, and can choose the wrong order."], "structure": {"cell": {"a": 6.475, "b": 12.984, "c": 3.268}, "sites": [["Ta", "4g", 0.233, 0.38, 0], ["Nb", "2b", 0, 0, 0.5], ["Nb", "4g", 0.2457, 0.1232, 0], ["Nb", "4h", 0.0139, 0.749, 0.5], ["Fe", "2d", 0, 0.5, 0.5]], "relaxed_in": "r²SCAN", "starting_structure": "a calculated one from the Alexandria database"}, "ground_state": {"method": "r²SCAN", "program": "dft", "energy_above_hull_meV_per_atom": 54, "magnetic_order": "antiferromagnetic"}, "notes_on_the_results": {"notes": ["The anisotropy is not settled, since the spins' response to spin–orbit coupling comes out unstable. An unstable response may be the method's fault, or the calculated collinear order may be no minimum."]}, "run_times": {"this_calculation": ["r²SCAN single point with force-theorem magnetic anisotropy, stopped by an error, 3 runs (16 atoms, 144 k-points, spin-polarised): 2.3 to 8.3 min each on 16 vCPUs (Intel Xeon), summing to 14 min."]}}